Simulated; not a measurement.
{"formula": "CaNiCrO(PO4)2", "space_group": "Pnma", "property": "magnetic ground state among collinear orders", "method": {"name": "r²SCAN+U (U = 2.4 eV on Ni and 1 eV on Cr)", "program": "dft", "known_error": "On oxides and halides with a U in our tests, it told rightly whether a magnet has a net moment or is an antiferromagnet in 158 of 184, missed measured ordered moments by 0.3 μB on average, and gave an order to 10 of 11 that really have none. Its competing phases and elements may have used any of our builds. Put on one zero, their energies agreed within 0.13 meV per atom in nine of ten, but about one magnetic run in fifty ended in another state."}, "notes": ["The moments are spins alone, and a site's is that within a sphere whose radius is about 0.4 of its atom's shortest bond.", "A label such as O2 counts that element's sites, in the structure's order.", "In our tests on oxides, the gap in r²SCAN with a U missed measured ones by 0.5 eV on average, and was about as often too wide as too narrow."], "caution": "Some of these results are doubtful; see the notes after them.", "structure": {"cell": {"a": 13.992, "b": 6.394, "c": 7.418}, "sites": [["Ca", "4c", 0.2203, 0.25, 0.1281], ["Ni", "4a", 0, 0, 0], ["Cr", "4c", 0.115, 0.25, 0.6565], ["P", "4c", 0.3043, 0.25, 0.6039], ["P", "4c", 0.44, 0.25, 0.1509], ["O", "4c", 0.0139, 0.25, 0.4983], ["O", "4c", 0.0537, 0.25, 0.8538], ["O", "4c", 0.2252, 0.25, 0.4569], ["O", "4c", 0.2407, 0.25, 0.7781], ["O", "4c", 0.4928, 0.25, 0.3311], ["O", "8d", 0.1282, 0.561, 0.6383], ["O", "8d", 0.135, 0.5525, 0.0976]], "relaxed_in": "r²SCAN+U (U = 2.4 eV on Ni and 1 eV on Cr)", "starting_structure": "a calculated one from the Materials Project"}, "values": {"magnetic_order": "ferrimagnetic", "kind_of_order_is_decided_in_this_method": true, "net_moment_μB_per_formula_unit": 0.0, "site_moments_μB": {"Ni": 1.72, "Cr": -1.62, "O2": 0.21, "O5": 0.05}, "list_of_orders": [{"order": "the ground state's order (spins opposed in none of the Ni–Ni pairs at 3.20 Å, all of the Cr–Ni pairs at 3.43 Å, none of the Cr–Cr pairs at 5.10 Å and all of the Cr–Ni pairs at 5.73 Å)", "energy_meV_per_magnetic_atom": -61}, {"order": "spins opposed in none of the Ni–Ni pairs at 3.20 Å, all of the Cr–Ni pairs at 3.43 Å, all of the Cr–Cr pairs at 5.10 Å and half of the Cr–Ni pairs at 5.73 Å", "energy_meV_per_magnetic_atom": -61}, {"order": "spins opposed in none of the Ni–Ni pairs at 3.20 Å, all of the Cr–Ni pairs at 3.43 Å, none of the Cr–Cr pairs at 5.10 Å and none of the Cr–Ni pairs at 5.73 Å", "energy_meV_per_magnetic_atom": -60}, {"order": "spins opposed in all of the Ni–Ni pairs at 3.20 Å, half of the Cr–Ni pairs at 3.43 Å, all of the Cr–Cr pairs at 5.10 Å and half of the Cr–Ni pairs at 5.73 Å", "energy_meV_per_magnetic_atom": -35}, {"order": "parallel spins", "energy_meV_per_magnetic_atom": 0}]}, "ground_state": {"method": "r²SCAN+U", "program": "dft", "energy_above_hull_meV_per_atom": 6}, "notes_on_the_results": {"notes": ["By their coarse meshes of k-points, the list's energies can be several meV off.", "Spins are parallel out to 3.20 Å, and opposed in all of the Cr–Ni pairs at 3.41 Å.", "This is the lowest state found from 36 collinear starts. The list's distances and energies, per Ni or Cr atom, are from rougher runs with fewer k-points, on the structure relaxed from parallel spins. With the two compared states relaxed and with the full k-points, this state lies 65 meV per Ni or Cr atom below parallel spins. The list leaves out further states, from −48 up.", "The electrons with a U may settle in several states, and this is the lowest that a search found in this cell."]}}